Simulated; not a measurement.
{"formula": "Sr3Au6Ge2Si", "space_group": "P-3m1", "property": "Bader charges", "method": {"name": "r²SCAN, with Bader's analysis of the density", "program": "our DFT code", "known_error": "In our tests on over 100 crystals, our DFT code's and VASP's mean charges of an element differed by 0.01 e in the median, and by about 0.3 e at most, in perchlorates, where our DFT code's match a calculation with all the electrons."}, "notes": ["A Bader charge is not an oxidation state: in a salt it's usually smaller, and in an alloy it also counts how the atoms share the space.", "Our own script averages the atoms' charges, and gives any maximum of the density on a bond between two like atoms of a non-metal or metalloid to those atoms.", "Electrons between the atoms, as in an electride, count as an atom's unless the density has a maximum there.", "The values leave out spin–orbit coupling."], "structure": {"cell": {"a": 6.603, "c": 7.89}, "sites": [["Sr", "1a", 0, 0, 0], ["Sr", "2d", "1/3", "2/3", 0.3037], ["Au", "6i", 0.1787, 0.8213, 0.67], ["Ge", "2d", "1/3", "2/3", 0.8991], ["Si", "1b", 0, 0, 0.5]], "relaxed_in": "r²SCAN", "starting_structure": "a calculated one from the Alexandria database"}, "values": {"mean_charges_e": {"Sr": 1.48, "Au": -0.86, "Ge": -0.15, "Si": 1.03}, "mean_basin_volumes_Å3": {"Sr": 20.0, "Au": 28.1, "Ge": 29.3, "Si": 10.5}}, "ground_state": {"method": "r²SCAN", "program": "our DFT code", "energy_above_hull_meV_per_atom": 106, "magnetic_order": "none"}, "run_times": {"this_property": ["Our DFT code, r²SCAN single point with Bader charges (12 atoms, 448 k-points): 25 s on 16 vCPUs (Intel Xeon)."]}}